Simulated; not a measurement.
{"formula": "Sc8NiZn2", "space_group": "C2/m", "property": "altermagnetism and spin splitting", "method": {"name": "r²SCAN", "program": "dft", "known_error": "Its classing of a given order agreed with a second analysis for all 137 antiferromagnets in our tests, so it is as sure as the calculated order and structure."}, "notes": ["The remaining notes are on the crystal's structure and ground state.", "r²SCAN can give a metal moments that are too large, or that the real one lacks, and can choose the wrong order."], "values": {"is_altermagnet": false, "largest_spin_moment_within_a_sphere_μB": 0.56}, "structure": {"cell": {"a": 16.083, "b": 4.797, "c": 6.264, "beta": 109.2}, "sites": [["Sc", "4i", 0.0908, 0, 0.4412], ["Sc", "4i", 0.1599, 0, 0.9676], ["Sc", "4i", 0.3018, 0, 0.6969], ["Sc", "4i", 0.4769, 0, 0.2142], ["Ni", "2a", 0, 0, 0], ["Zn", "4i", 0.3196, 0, 0.2887]], "relaxed_in": "r²SCAN", "starting_structure": "a calculated one from the Alexandria database"}, "ground_state": {"method": "r²SCAN", "program": "dft", "energy_above_hull_meV_per_atom": 64, "magnetic_order": "antiferromagnetic"}, "notes_on_the_results": {"notes": ["In the calculated order, spins are parallel out to 7.89 Å, and opposed in all of the Ni–Ni pairs at 8.39 Å and in all at 8.75 Å. The real crystal's pattern can be another.", "It isn't an altermagnet, since a translation takes one spin's atoms to the other's, which makes the two spins' bands the same at every k-point. None of the orders that were searched is one."]}}